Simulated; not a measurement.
{"formula": "AgBSe2", "space_group": "I-42d", "property": "vacancy", "of": {"defect": "Se vacancy", "ends_as": "Ag on Se's site beside a vacancy of Ag", "charge": 0}, "method": {"name": "r²SCAN supercell, relaxed in a fixed cell", "program": "dft", "known_error": "In 25 pure metals the vacancy's energy was 0.3 eV from the measured one on average and up to 1.1 eV off, and five vacancies other than O's in compounds with a gap were 0.2 to 1.1 eV too low; no alloy or metallic compound was checked, and of magnetic compounds only two oxides, whose O vacancies were 0.3 and 0.9 eV too high."}, "notes": ["It is in a supercell of 64 atoms that repeats every 11.6 Å.", "In the compound the chemical potential of Se is at most its element's, and wherever it is lower, the vacancy costs less by as much.", "Only the neutral defect was calculated, though in a crystal with a gap a charged one may cost less.", "The remaining notes are on the crystal's structure and ground state.", "r²SCAN puts Cu's and Ag's filled d levels too high, so such a compound's gap is typically 0.6 to 1.1 eV too narrow, and can close."], "structure": {"cell": {"a": 5.79, "c": 9.119}, "sites": [["Ag", "4a", 0, 0, 0], ["B", "4b", 0, 0, 0.5], ["Se", "8d", 0.3302, 0.25, 0.125]], "relaxed_in": "r²SCAN", "starting_structure": "a calculated one from the Alexandria database"}, "values": {"formation_energy_with_its_atom_put_in_its_element_eV": 2.12, "the_same_with_no_atom_moved_eV": 4.14, "element_as": "trigonal Se (space group P3_121)", "change_of_net_moment_muB": 0.0}, "ground_state": {"method": "r²SCAN", "program": "dft", "energy_above_hull_meV_per_atom": 54, "magnetic_order": "none"}, "notes_on_the_results": {"notes": ["Relaxing moves the nearest atoms: 2 B by 0.07 to 0.18 Å outwards. One Ag atom moves into the empty site and leaves its own, so the defect is an antisite beside a vacancy of Ag. The distances that shorten by 0.4 Å or more, to under 3.6 Å, are 1 Ag–Ag from 3.68 to 2.80 Å, 1 Ag–B from 4.09 to 2.26 Å, 1 Ag–B from 3.68 to 2.28 Å, 1 Ag–Se from 4.88 to 3.30 Å, 1 Ag–Se from 3.84 to 3.34 Å, 2 Ag–Se from 4.29 to 3.43 Å and 1 more, which may include new bonds.", "The crystal's gap in r²SCAN is 2.14 eV, and the vacancy leaves 2.0 empty states in it, about 1.2 eV above the valence band. Its filled levels lie in the valence band or near it, so any electrons that it frees lie that low, which doesn't rule out a deep donor.", "A learned potential (PET-OMat) gave DFT its first guess. It also pushed the atoms around this vacancy to look for other minima, and the lowest that it reached in that way led DFT to the form that counts. Such a search can miss a still lower one. Also relaxed: the same site from its first guess, 0.28 eV higher (its largest move is Ag's 1.67 Å and its shortest new contact is Ag–B at 2.34 Å)."]}, "run_times": {"this_property": ["The learned potential PET-OMat, relaxations of a supercell with a vacancy (63 atoms, 1 defect position): 70 s on 16 vCPUs (AMD EPYC).", "r²SCAN relaxation in a fixed cell, 4 runs (9 k-points): from 54 s (63 atoms, 6 steps) to 66 s (63 atoms, 13 steps) on 16 vCPUs (AMD EPYC), summing to 3.9 min.", "r²SCAN single point, 8 runs (63 atoms): from 21 s (9 k-points) to 57 s (16 k-points) on 16 vCPUs (AMD EPYC), summing to 6.0 min.", "r²SCAN single point, 2 runs (8 atoms): 5 s (72 k-points) and 6 s (128 k-points) on 4 vCPUs (AMD EPYC).", "Together these used 3.0 vCPU-hours.", "Its runs, timed or not, include those on the perfect crystal, but not any shared ones behind its element's energy."]}}